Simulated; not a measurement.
{"formula": "Mg(OH)2", "space_group": "P-3m1", "property": "phonon spectrum", "method": {"name": "harmonic phonons by finite displacements in r²SCAN+rVV10", "program": "Our DFT code for the forces and phonopy 4.13 for the interpolation, with our own scripts for the force constants and sums", "known_error": "In our tests of r²SCAN, 11 of 136 crystals with a measured structure had an imaginary mode, and in 7 crystals whose lowest mode was at 20i to 73i cm⁻¹, VASP's lay within 9 cm⁻¹ of it."}, "notes": ["The force constants are from frozen waves at 14 distinct wavevectors, on a superlattice that is at least 14 Å across.", "The LO–TO splitting is from Born charges and ε∞ found by perturbation theory in our DFT code with r²SCAN.", "The optical frequencies at Γ are without the shift of the longitudinal modes.", "The zone's boundary is listed only where a wave doubles the cell.", "The dispersion's lines are in the reciprocal axes of the conventional cell, and run from Γ up to the wave that doubles the primitive cell. A point with * is interpolated, which is least sure for the lowest branches, and can make a real mode imaginary. At ζ = 0 the longitudinal modes have their shift for that direction.", "A negative frequency is an imaginary one.", "The remaining notes are on the crystal's structure and ground state.", "The gap in r²SCAN+rVV10 is typically 20 to 30% too narrow, by our tests."], "caution": "Some of these results are doubtful; see the notes after them.", "structure": {"cell": {"a": 3.134, "c": 4.612}, "sites": [["Mg", "1a", 0, 0, 0], ["O", "2d", "1/3", "2/3", 0.2249], ["H", "2d", "1/3", "2/3", 0.4333]], "relaxed_in": "r²SCAN+rVV10", "starting_structure": "a measured one from the Crystallography Open Database"}, "values": {"has_imaginary_modes": true, "most_imaginary_frequency_cm-1": -143, "most_imaginary_at": "K", "highest_frequency_cm-1": 3845, "optical_frequencies_at_gamma_cm-1": [292, 292, 381, 381, 410, 410, 467, 490, 863, 863, 3778, 3824], "highest_longitudinal_frequency_at_gamma_cm-1": 3845, "frequencies_at_zone_boundary_cm-1": {"A": [83, 83, 135, 277, 277, 386, 386, 448, 448, 456, 611, 845, 845, 3781, 3841], "L": [210, 214, 304, 319, 320, 352, 393, 427, 437, 465, 655, 928, 976, 3786, 3797], "M": [211, 216, 224, 312, 318, 365, 401, 419, 438, 458, 650, 947, 952, 3785, 3797]}, "dispersion_cm-1": {"(ζ, 0, 0)": {"ζ = 0": [0, 0, 0, 292, 292, 381, 391, 410, 467, 490, 756, 863, 863, 3778, 3824], "ζ = 1/8*": [59, 75, 129, 295, 317, 379, 390, 401, 461, 473, 743, 876, 877, 3779, 3819], "ζ = 1/4*": [124, 141, 244, 293, 335, 359, 390, 394, 443, 465, 708, 907, 910, 3781, 3809], "ζ = 3/8*": [182, 188, 256, 316, 319, 364, 393, 398, 432, 469, 667, 937, 941, 3783, 3801], "ζ = 1/2": [211, 216, 224, 312, 318, 365, 401, 419, 438, 458, 650, 947, 952, 3785, 3797]}, "(ζ, ζ, 0)": {"ζ = 0": [0, 0, 0, 292, 292, 381, 391, 410, 467, 490, 756, 863, 863, 3778, 3824], "ζ = 1/6": [116, 181, 263, 301, 316, 355, 394, 418, 443, 454, 708, 863, 962, 3782, 3806], "ζ = 1/4*": [-73, 267, 299, 316, 346, 367, 376, 423, 441, 444, 706, 831, 1022, 3785, 3797], "ζ = 1/3": [-143, 314, 314, 349, 357, 357, 384, 406, 435, 435, 762, 762, 1046, 3790, 3790], "ζ = 1/2": [211, 216, 224, 312, 318, 365, 401, 419, 438, 458, 650, 947, 952, 3785, 3797]}, "(0, 0, ζ)": {"ζ = 0": [0, 0, 0, 292, 292, 381, 381, 410, 410, 467, 616, 863, 863, 3778, 3845], "ζ = 1/8*": [32, 32, 51, 290, 290, 381, 381, 418, 418, 466, 615, 860, 860, 3779, 3844], "ζ = 1/4*": [58, 58, 94, 285, 285, 382, 382, 433, 433, 462, 613, 853, 853, 3780, 3843], "ζ = 3/8*": [76, 76, 124, 279, 279, 385, 385, 444, 444, 458, 612, 847, 847, 3781, 3841], "ζ = 1/2": [83, 83, 135, 277, 277, 386, 386, 448, 448, 456, 611, 845, 845, 3781, 3841]}}, "density_of_states": {"bin_width_cm-1": 200, "percent_of_modes": [9, 37, 20, 7, 11, 2, 0, 0, 0, 0, 0, 0, 0, 0, 0, 0, 0, 0, 10, 4], "percent_imaginary": 0.4}, "mean_frequency_cm-1": null, "zero_point_energy_meV_per_atom": null, "vibrational_entropy_J_per_K_mol_atoms": null, "isochoric_heat_capacity_J_per_K_mol_atoms": null}, "measured": ["The measured heat capacity is 15.4 J/(K·mol of atoms), at 298 K (quoted by the CRC Handbook of Chemistry and Physics, 2000).", "The measured standard entropy is 12.64 J/(K·mol of atoms), at 298 K, from a thermochemical table (quoted by the CRC Handbook of Chemistry and Physics, 2000).", "The measured highest infrared-active phonon that isn't an LO mode is 3698 cm⁻¹, at 295 K, by infrared spectroscopy (quoted by Mockenhaupt, thesis, 1999).", "A measured heat capacity is at constant pressure, and so tends to lie above one at constant volume. It also includes any share of the spins and of the conduction electrons.", "A measured entropy includes any share of the spins and of the conduction electrons, and what expansion adds, which a value at a fixed volume leaves out.", "A measured frequency includes anharmonicity, which a harmonic one leaves out, and a mode that the measurement doesn't see can lie higher.", "Measured: highest zone-centre phonon 3698 cm⁻¹ (brucite, powder, FTIR).", "Measured: highest zone-centre phonon 3696 cm⁻¹ (brucite, powder, FTIR)."], "ground_state": {"method": "r²SCAN+rVV10", "program": "our DFT code", "energy_above_hull_meV_per_atom": 0, "magnetic_order": "none"}, "notes_on_the_results": {"notes": ["There are imaginary modes at 1 of the 14 wavevectors that were calculated. The lowest calculated mode is 143i cm⁻¹ at K. It has 64% of its kinetic energy on H and 28% on Mg. H moves furthest. So the crystal would distort at 0 K, unless zero-point motion prevents it. Heat can make such a structure stable, which harmonic phonons can't show.", "The sums over the modes don't count as values, since they need every mode to be real. With every imaginary mode, which is 0.4% of all, taken as a real one of the same size, the sums over the zone give a mean frequency of 895 cm⁻¹, a zero-point energy of 166.4 meV per atom, and at 298 K an entropy of 12.3 and a heat capacity of 14.9 J/(K·mol of atoms). The lowest gap in the spectrum runs from 490 to 611 cm⁻¹.", "The remaining notes are on the crystal's structure and ground state.", "Learned potentials relaxed some other structures of this formula and put them higher, and DFT didn't calculate them, so one may still be lower."]}, "run_times": {"this_property": ["Our DFT code, r²SCAN+rVV10 single point, 37 runs: from 6 s (5 atoms, 288 k-points) to 15 s (15 atoms, 96 k-points) on 4 vCPUs (AMD EPYC), summing to 6.5 min.", "Our DFT code, r²SCAN+rVV10 single point, 42 runs (30 atoms, 48 k-points): 6 to 12 s each on 16 vCPUs (AMD EPYC), summing to 6.1 min.", "Our DFT code, r²SCAN DFPT permittivity and Born charges with their ground state (5 atoms, 288 k-points, further k-points of its own for the field's response): 7 s on 4 vCPUs (AMD EPYC).", "phonopy, phonon spectrum and thermal properties from given force constants (5 atoms): 4 s on 4 vCPUs (AMD EPYC).", "phonopy, phonon density of states from given force constants (5 atoms): 2 s on 4 vCPUs (AMD EPYC).", "phonopy, phonon dispersion from given force constants (5 atoms): 2 s on 4 vCPUs (AMD EPYC).", "Together these used 2.1 vCPU-hours."]}}